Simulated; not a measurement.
{"formula": "Ca5ZnO6", "space_group": "C2/m", "property": "Seebeck coefficient against doping and temperature", "of": {"carriers": "holes"}, "method": {"name": "Boltzmann equation at a constant relaxation time, on r²SCAN's bands with spin–orbit coupling", "program": "The DFT code and BoltzTraP2 26.3.1", "known_error": "In our only tests with gaps over 1 eV in r²SCAN, on three oxides and TiCoSb, whose gaps reach 2.2 eV, it fell short of all 14 measured coefficients, typically by a third."}, "notes": ["BoltzTraP2 interpolated the bands from 271 k-points that symmetry leaves distinct, and misses further points near the edges by about 1 meV.", "Each mass is that of one parabolic band with as many holes and the same conductivity or Seebeck coefficient.", "The values without an axis are for grains of all orientations side by side. In so low a symmetry the axes are the conductivity's principal ones, which are found anew at each doping and temperature.", "While one sign of carrier conducts, the coefficient depends on how the relaxation time changes with energy, and not on its length. The second set of values has scattering in proportion to the density of states, which in doped crystals missed measurements by more, nearly always falling short, and sometimes had the wrong sign.", "Doping only moves the Fermi level in the static crystal's bands, which is crude at 10²¹ per cm³. Phonon drag and polarons are left out, and whether the crystal can be so doped or so heated isn't calculated.", "The remaining notes are on the crystal's structure and ground state.", "The gap in r²SCAN is typically 20 to 30% too narrow, by our tests."], "caution": "Some of these results are doubtful; see the notes after them.", "values": {"net_doping_per_cm3": [1e+18, 1e+19, 1e+20, 1e+21], "seebeck_coefficient_microvolt_per_K": {"300 K": [815, 617, 420, 229], "600 K": [876, 678, 480, 282], "900 K": [911, 713, 514, 316]}, "seebeck_coefficient_with_scattering_by_density_of_states_microvolt_per_K": {"300 K": [703, 505, 312, 151], "600 K": [839, 641, 444, 254], "900 K": [901, 703, 505, 310]}, "seebeck_coefficient_by_axis_microvolt_per_K": {"best conducting": {"300 K": [829, 631, 434, 240], "600 K": [876, 677, 479, 280], "900 K": [903, 705, 507, 308]}, "second": {"300 K": [799, 601, 404, 217], "600 K": [874, 676, 477, 280], "900 K": [913, 715, 517, 319]}, "third": {"300 K": [809, 611, 414, 224], "600 K": [881, 683, 485, 288], "900 K": [922, 724, 526, 328]}}, "conductivity_over_relaxation_time_1e18_per_ohm_m_s": {"300 K": [0.0059, 0.059, 0.59, 5.7], "600 K": [0.0045, 0.045, 0.45, 4.3], "900 K": [0.0037, 0.037, 0.37, 3.6]}, "conductivity_over_relaxation_time_by_axis_1e18_per_ohm_m_s": {"best conducting": {"300 K": [0.0079, 0.079, 0.79, 7.9], "600 K": [0.0063, 0.063, 0.63, 6.1], "900 K": [0.0051, 0.051, 0.51, 5.0]}, "second": {"300 K": [0.0058, 0.058, 0.57, 5.3], "600 K": [0.0041, 0.041, 0.41, 3.9], "900 K": [0.0034, 0.034, 0.34, 3.3]}, "third": {"300 K": [0.0041, 0.041, 0.41, 3.9], "600 K": [0.0031, 0.031, 0.31, 3.0], "900 K": [0.0027, 0.027, 0.27, 2.6]}}, "fermi_level_below_the_valence_band_top_eV": {"300 K": [-0.17, -0.11, -0.05, 0.02], "600 K": [-0.41, -0.29, -0.17, -0.05], "900 K": [-0.66, -0.48, -0.3, -0.12]}, "conductivity_mass_in_electron_masses": {"300 K": [4.7, 4.7, 4.8, 5.0], "600 K": [6.3, 6.3, 6.3, 6.5], "900 K": [7.6, 7.6, 7.6, 7.7]}, "seebeck_mass_in_electron_masses": {"300 K": [12, 12, 12, 12], "600 K": [9.7, 9.7, 9.7, 9.5], "900 K": [8.4, 8.4, 8.4, 8.3]}, "highest_power_factor_over_relaxation_time_1e10_W_per_m_K2_s": {"300 K": 30, "600 K": 34, "900 K": 36}, "doping_at_that_power_factor_per_cm3": {"300 K": 1e+21, "600 K": 1e+21, "900 K": 1e+21}, "seebeck_coefficient_at_that_power_factor_microvolt_per_K": {"300 K": 229, "600 K": 282, "900 K": 316}, "gap_of_these_bands_eV": 4.17}, "structure": {"cell": {"a": 5.769, "b": 10.009, "c": 5.758, "beta": 109.37}, "sites": [["Ca", "2a", 0, 0, 0], ["Ca", "4g", 0, 0.3361, 0], ["Ca", "4h", 0, 0.1672, 0.5], ["Zn", "2d", 0, 0.5, 0.5], ["O", "4i", 0.2589, 0, 0.7417], ["O", "8j", 0.2444, 0.3381, 0.7465]], "relaxed_in": "r²SCAN", "starting_structure": "a calculated one from the Alexandria database"}, "ground_state": {"method": "r²SCAN", "program": "dft", "energy_above_hull_meV_per_atom": 58, "magnetic_order": "none"}, "notes_on_the_results": {"notes": ["The bands have a gap of 4.17 eV, against a gap of 4.18 eV without spin–orbit coupling.", "Within 0.3 eV of their top, the valence bands have maxima at Γ (one valley, shared by 2 bands) and at Γ (one valley, 0.05 eV lower).", "The highest power factor is sought among the dopings of 10¹⁷ to 10²¹ per cm³ that give the coefficient the carriers' own sign, and leave the Fermi level within 0.5 eV of the gap. At 300, 600 and 900 K it is still rising at one of those limits."]}, "run_times": {"this_property": ["r²SCAN+SOC single point with band energies, 3 runs (12 atoms, 4×4×4 k-mesh): from 13 s (bands at 26 k-points) to 36 s (bands at 181 k-points) on 16 vCPUs (AMD EPYC), summing to 70 s.", "BoltzTraP2, band interpolation and Boltzmann transport (12 atoms, 14 bands, 271 irreducible k-points): 10 s on 4 vCPUs (AMD EPYC).", "BoltzTraP2, band interpolation and search for valleys (12 atoms, 14 bands, 271 irreducible k-points): 5 s on 4 vCPUs (AMD EPYC).", "Together these used 20 vCPU-minutes."]}}